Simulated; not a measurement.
{"formula": "CaMg11Ag", "space_group": "C2/m", "property": "Bader charges", "method": {"name": "r²SCAN, with Bader's analysis of the density", "program": "our DFT code", "known_error": "In our tests on over 100 crystals, our DFT code's and VASP's mean charges of an element differed by 0.01 e in the median, and by about 0.3 e at most, in perchlorates, where our DFT code's match a calculation with all the electrons."}, "notes": ["Sites are numbered by element in the order of the structure's list, and are given only where an element's atoms differ by 0.05 e or more.", "A Bader charge is not an oxidation state: in a salt it's usually smaller, and in an alloy it also counts how the atoms share the space.", "Our own script averages the atoms' charges, and gives any maximum of the density on a bond between two like atoms of a non-metal or metalloid to those atoms.", "Electrons between the atoms, as in an electride, count as an atom's unless the density has a maximum there."], "structure": {"cell": {"a": 5.768, "b": 14.526, "c": 7.745, "beta": 110.81}, "sites": [["Ca", "2a", 0, 0, 0], ["Mg", "2c", 0, 0, 0.5], ["Mg", "4e", 0.25, 0.25, 0], ["Mg", "8j", 0.1, 0.3948, 0.2191], ["Mg", "8j", 0.1807, 0.173, 0.3573], ["Ag", "2d", 0, 0.5, 0.5]], "relaxed_in": "r²SCAN", "starting_structure": "a calculated one from the Alexandria database"}, "values": {"mean_charges_e": {"Ca": 1.33, "Mg": 0.68, "Ag": -4.92}, "charges_of_unlike_sites_e": {"Mg1": 0.74, "Mg2": 0.51, "Mg3": 0.76, "Mg4": 0.67}, "mean_basin_volumes_Å3": {"Ca": 17.5, "Mg": 16.3, "Ag": 66.8}, "electrons_outside_the_atoms_per_formula_unit": 3.9}, "ground_state": {"method": "r²SCAN", "program": "our DFT code", "energy_above_hull_meV_per_atom": 14, "magnetic_order": "none"}, "notes_on_the_results": {"notes": ["The density has maxima away from the nuclei, whose 3.90 electrons per formula unit belong to no atom.", "The basins leave out 13% of the cell, where the density is under 0.001 electrons per bohr³ or belongs to no atom."]}, "run_times": {"this_property": ["Our DFT code, r²SCAN single point with Bader charges (13 atoms, 375 k-points): 42 s on 16 vCPUs (AMD EPYC)."]}}